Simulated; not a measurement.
{"material": "amorphous GeO₂", "defect": "F in place of O", "method": "These results are calculated by density functional theory, in the hybrid HSE06 unless a key names another functional. The film is modelled by 6 periodic cells, with no surface, which were chosen from 11 for a low energy and a wide gap. First the learned potential PET-MAD-S 1.6 quenched them from the melt at about 60 K/ps, with springs to keep hot anions from pairing. r²SCAN then aged each by keeping whichever of over 100 local disturbances lowered it, and r²SCAN+rVV10 relaxed it to zero stress. Plain r²SCAN then relaxed its atoms once more. Each site is a random O atom of a cell. The film only relaxes about the defect, and isn't melted or annealed with it, so an impurity that was there during growth may be bonded otherwise. Our plane-wave PAW DFT code relaxed each charge at fixed volume and spin, first in r²SCAN (500 eV) from distorted starts and from the neighbouring charges' structures, and then in HSE06 (450 eV) from the best of those, at the k-point (¼, ¼, ¼), with Γ too for the band edges. Spin–orbit coupling and zero-point motion are left out. Charged cells have Kumagai and Oba's correction, and vertical levels that of Gake et al., both in our own code, with the film's dielectric constants from perturbation theory in r²SCAN, at Γ in one to three of its cells.", "known_error": "In our tests, mostly on vacancies, H and main-group guests in oxides and nitrides, a site's thermodynamic level in HSE06 moved by 0.05 eV in VASP at the same structures (root mean square), by 0.2 in a cell four times as large, and by 0.2 with 60% more starts, which moved a mean of six sites by 0.1. Most hardly moved, and a few by 1 eV or more. Those starts moved HSE06's vertical levels by 0.4 eV, and formation energies in both HSE06 and r²SCAN by 0.2, apart from two sites in Si₃N₄. Where we compared them, HSE06's gaps of such cells lay from about 1.5 eV under measured ones (SiO₂ and AlN) to about 1 over (Nb₂O₅), so whether a level near an edge is in a real film's gap isn't settled.", "check_against_measurements": "In HSE06, eleven vertical levels in amorphous oxides were 0.9 eV from measured absorption, photoemission and detrapping energies (root mean square), which misses our bar of 0.6, though an absorption also has the attraction that these leave out. The error in a change was 1.2 eV, against 2.1 for predicting none. HSE06's thermodynamic levels in two silicate glasses failed against redox potentials in melts: under 80% of pairs were in order, and changes were worse than predicting none. A melt compensates each charge and these cells don't, and the errors follow the defect's charge, by about 1 eV for each unit.", "definitions": "A level is the Fermi level at which two relaxed charges are equal in energy, whatever barrier lies between them. A vertical level keeps the atoms of its first charge, and has no attraction between electron and hole. Each method's edges are its own highest filled and lowest empty levels of the same cell with nothing added. They can be tail states, and they and the film's own traps can lie on the miscoordinated atoms that a fast quench leaves. U is the level at which a charge gains an electron less that at which it loses one. It is given only at sites where every carrier is on or beside the defect, so its mean needn't be the difference of the mean levels. A carrier counts as spread if under about half of it lies in a sphere of 15 atoms' volume. So small a cell can't hold a shallow, hydrogen-like state. A state with no unpaired electron is spin-restricted. Each method has its own state of each charge, which is the lowest that it found, except that one with a spread carrier has to be 0.7 eV lower to count, and one with a carrier trapped elsewhere 0.5 eV. Charges that weren't tried can be lower, as the film itself can trap further carriers. A bond is any contact within 0.45 Å of the covalent radii's sum that no third atom bridges at over 80°. Formation energies have the Fermi level at the method's own valence edge, and exchange atoms with F₂ molecules and O₂ molecules. They leave out what the glass itself gained, where undoing the defect shows a gain. An atom's spin or share is that in its Voronoi cell.", "charges_tried": ["+1", "0", "−1"], "site": "5 of 6", "place_angstrom": [5.35, 7.01, 7.78], "bonds_of_the_O_that_was_there_in_r2scan": "Ge at 1.75, Ge at 1.76 Å", "the_host_cells_atoms_by_number_of_bonds_in_r2scan": {"Ge": {"4": 36}, "O": {"2": 72}}, "structure_before_relaxing_made_from_the_r2scan_host": {"lattice_angstrom": [[12.326, -0.205, -0.277], [-0.206, 11.805, -0.128], [-0.279, -0.127, 11.4]], "positions_angstrom": {"Ge1": [4.34, 6.1, 3.84], "Ge2": [3.3, 0.14, 9.24], "Ge3": [2.19, 4.35, 8.9], "Ge4": [5.08, 2.06, 2.57], "Ge5": [4.16, 5.97, 7.0], "Ge6": [8.89, 7.92, 3.61], "Ge7": [11.45, 9.47, 8.55], "Ge8": [5.05, 1.23, 6.77], "Ge9": [4.36, 2.43, 10.8], "Ge10": [7.1, 5.72, 4.65], "Ge11": [1.97, 9.57, 7.82], "Ge12": [6.59, 3.94, 7.17], "Ge13": [1.63, 4.59, 3.51], "Ge14": [11.07, 9.94, 3.8], "Ge15": [8.91, 7.89, 9.43], "Ge16": [0.25, 2.47, 1.56], "Ge17": [8.96, 4.91, 8.85], "Ge18": [4.72, 11.15, 3.91], "Ge19": [4.97, 8.71, 7.75], "Ge20": [1.49, 6.27, 11.2], "Ge21": [6.52, 8.93, 5.05], "Ge22": [4.21, 7.78, 1.2], "Ge23": [-0.07, 11.8, -0.16], "Ge24": [9.91, 2.14, 8.42], "Ge25": [1.78, 11.07, 4.94], "Ge26": [0.57, 1.84, 8.25], "Ge27": [-0.16, 6.57, 2.27], "Ge28": [1.33, 9.04, 0.97], "Ge29": [6.85, 10.15, 9.62], "Ge30": [10.08, 4.5, 0.68], "Ge31": [7.22, 1.48, 10.13], "Ge32": [10.77, -0.15, 6.56], "Ge33": [2.85, 2.35, 4.96], "Ge34": [10.52, 0.23, 1.87], "Ge35": [8.05, 2.21, 1.78], "Ge36": [7.4, 8.48, 0.58], "O37": [3.23, 10.33, 4.32], "O38": [3.37, 3.57, 9.93], "O39": [3.03, 5.42, 2.92], "O40": [0.95, 1.52, 0.26], "O41": [9.11, 6.57, 8.31], "O42": [0.83, 5.72, 1.1], "O43": [0.9, 7.92, 10.92], "O44": [11.26, 3.22, 0.68], "O45": [4.82, 0.31, 2.57], "O46": [10.51, 10.1, 7.22], "O47": [8.13, 7.38, 10.91], "O48": [8.25, 8.95, 4.89], "O49": [11.92, 1.11, 2.44], "O50": [7.26, 4.5, 8.68], "O51": [7.61, 4.64, 5.91], "O52": [4.96, 4.43, 6.87], "O53": [0.27, 5.69, 3.72], "O54": [1.84, 3.76, 5.03], "O55": [7.19, -0.01, 9.24], "O56": [3.48, 6.52, 0.2], "O57": [4.59, 0.12, 8.04], "O58": [5.86, 2.55, 9.88], "O59": [3.05, 9.11, 1.33], "O60": [0.45, 8.76, 8.11], "O61": [2.81, 5.73, 8.04], "O62": [5.49, 0.42, 5.3], "O63": [8.57, 6.21, 3.86], "O64": [5.26, 9.51, 9.26], "O65": [1.95, 0.91, 4.52], "O66": [11.51, 1.82, 9.05], "O67": [6.77, 2.4, 2.94], "O68": [8.04, 8.41, 2.18], "O69": [6.19, 7.2, 5.11], "O70": [1.93, 1.17, 9.05], "O71": [0.47, 10.14, 4.3], "O72": [5.85, 9.59, 6.51], "O73": [3.6, 6.4, 5.4], "O74": [4.69, 7.49, 2.85], "O75": [10.52, 8.55, 9.69], "O76": [5.76, 5.04, 3.75], "O77": [10.76, 0.04, 0.12], "O78": [9.85, 3.79, 7.83], "O79": [0.74, 10.65, 0.89], "O80": [4.7, 2.92, 1.1], "O81": [6.48, 2.19, 7.13], "O82": [3.96, 0.72, 10.73], "O83": [0.32, 8.25, 2.21], "O84": [8.77, 2.19, 9.74], "O85": [7.5, 10.12, -0.07], "O86": [5.73, 8.04, 0.39], "O87": [-0.04, 0.96, 6.87], "O88": [5.91, 9.89, 3.72], "O89": [9.18, 1.11, 2.51], "O90": [10.6, 8.24, 3.83], "O91": [9.54, 0.94, 7.18], "O92": [7.43, 1.29, 0.43], "O93": [7.95, 9.15, 8.67], "O94": [2.52, 10.31, 9.31], "O95": [3.27, 8.54, 7.31], "O96": [9.59, 4.95, 10.46], "O97": [1.19, 3.42, 7.83], "O98": [1.78, 10.89, 6.68], "O99": [1.07, 5.17, 9.96], "O100": [1.54, 3.29, 2.34], "O101": [10.51, 5.95, 1.6], "O102": [3.54, 2.09, 6.54], "O103": [10.4, 10.38, 2.26], "O104": [-0.26, 11.12, 9.6], "O105": [10.32, 11.2, 4.77], "O106": [8.61, 3.82, 1.36], "O107": [4.12, 2.75, 3.84], "F108": [5.35, 7.01, 7.78]}}, "gap_in_hse06_ev": 5.19, "gap_in_r2scan_ev": 3.9, "levels": [{"charges": "+1/0", "above_valence_edge_in_hse06_ev": 4.27, "below_conduction_edge_in_hse06_ev": 0.92, "above_valence_edge_in_r2scan_ev": 3.28, "notes_on_hse06": ["Here the spin changes on the atoms beside the F, and hardly on the F itself."]}, {"charges": "0/−1", "above_valence_edge_in_hse06_ev": 3.47, "below_conduction_edge_in_hse06_ev": 1.72, "above_valence_edge_in_r2scan_ev": 2.52, "notes_on_hse06": ["Here a carrier lies mainly on the film's atoms beyond the defect's first neighbours at charge −1, in a trap that the film has anyway or that the defect made."]}, {"charges": "+1/−1", "above_valence_edge_in_hse06_ev": 3.87, "below_conduction_edge_in_hse06_ev": 1.32, "above_valence_edge_in_r2scan_ev": 2.9, "notes_on_hse06": ["Here a carrier lies mainly on the film's atoms beyond the defect's first neighbours at charge −1, in a trap that the film has anyway or that the defect made."]}], "vertical_levels": [{"from_charge": "0", "to_charge": "+1", "above_valence_edge_in_hse06_ev": 1.87, "below_conduction_edge_in_hse06_ev": 3.32}, {"from_charge": "0", "to_charge": "−1", "above_valence_edge_in_hse06_ev": 5.53, "below_conduction_edge_in_hse06_ev": -0.34, "notes_on_hse06": ["Here it lies within the conduction band."]}], "states_in_hse06": [{"charge": "+1", "unpaired_electrons": 0, "lowest_of_the_charges_tried_at_fermi_levels": "below 3.87 eV", "formation_energy_in_hse06_ev": -3.27, "formation_energy_in_r2scan_ev": -2.36, "correction_included_in_hse06_ev": 0.19, "bonds_of_the_added_F": "Ge at 1.71 Å", "other_minima": [{"uncorrected_energy_over_this_in_hse06_ev": 0.07, "unpaired_electrons": 0}], "unpaired_electrons_tried_in_either_method": [0], "starts": {"HSE06": 2, "r²SCAN": 10}, "largest_force_ev_per_angstrom": 0.024, "relaxed_positions_of_atoms_that_moved_over_0.15_angstrom": {"Ge1": [4.48, 6.15, 3.6], "Ge5": [3.47, 5.05, 6.18], "Ge12": [6.58, 3.94, 6.98], "Ge13": [1.84, 4.68, 3.37], "Ge19": [4.94, 8.57, 7.87], "Ge22": [4.29, 7.89, 1.03], "Ge27": [0.0, 6.6, 2.21], "Ge36": [7.5, 8.58, 0.66], "O37": [3.15, 10.4, 4.07], "O38": [3.18, 3.55, 10.04], "O39": [3.3, 5.23, 2.67], "O42": [1.08, 5.75, 1.1], "O44": [11.52, 3.44, 0.5], "O45": [4.97, 0.25, 2.51], "O46": [10.39, 10.17, 7.32], "O47": [8.31, 7.51, 11.07], "O48": [8.18, 8.83, 5.04], "O49": [11.69, 1.3, 2.44], "O50": [7.16, 4.53, 8.5], "O51": [7.67, 4.57, 5.75], "O52": [5.09, 4.49, 6.28], "O53": [0.52, 5.76, 3.68], "O54": [2.33, 3.98, 5.08], "O56": [3.57, 6.64, 0.01], "O58": [5.73, 2.53, 9.79], "O59": [3.15, 9.23, 1.12], "O61": [2.86, 5.32, 7.74], "O62": [5.31, 0.38, 5.31], "O65": [1.86, 0.95, 4.67], "O68": [8.07, 8.59, 2.28], "O69": [6.11, 7.09, 4.96], "O71": [0.43, 10.13, 4.51], "O72": [5.72, 9.4, 6.55], "O73": [3.5, 6.38, 5.08], "O74": [4.57, 7.62, 2.72], "O76": [5.88, 5.09, 3.46], "O83": [0.49, 8.27, 2.21], "O86": [5.89, 8.01, 0.38], "O87": [-0.05, 0.8, 6.9], "O89": [8.99, 0.78, 2.41], "O92": [7.32, 1.52, 0.41], "O95": [3.25, 8.3, 7.53], "O96": [9.17, 4.83, 10.62], "O97": [1.01, 3.34, 7.88], "O98": [2.09, 10.79, 6.66], "O99": [1.11, 5.38, 9.78], "O100": [1.45, 3.16, 2.65], "O101": [10.68, 5.97, 1.54], "O103": [10.6, 10.37, 2.25], "O106": [8.96, 3.66, 1.7], "O107": [4.14, 2.62, 3.76], "F108": [5.58, 6.99, 8.01]}}, {"charge": "0", "unpaired_electrons": 1, "carriers": "on or beside the defect", "formation_energy_in_hse06_ev": 1.0, "formation_energy_in_r2scan_ev": 0.92, "bonds_of_the_added_F": "Ge at 1.73 Å", "atoms_with_most_spin": [{"atom": "Ge5", "spin": 0.49, "from_the_added_atom_angstrom": 2.7, "bonds": "O at 1.74, O at 1.77, O at 1.77 Å"}, {"atom": "O73", "spin": 0.1, "from_the_added_atom_angstrom": 4.2, "bonds": "Ge at 1.75, Ge at 1.77 Å"}], "unpaired_electrons_tried_in_either_method": [1], "starts": {"HSE06": 1, "r²SCAN": 15}, "largest_force_ev_per_angstrom": 0.028, "relaxed_positions_of_atoms_that_moved_over_0.15_angstrom": {"Ge1": [4.31, 5.98, 3.65], "Ge5": [4.11, 5.99, 6.75], "Ge12": [6.59, 3.92, 7.0], "Ge16": [0.14, 2.54, 1.42], "Ge19": [5.03, 8.72, 8.04], "Ge21": [6.45, 8.81, 5.19], "Ge29": [6.9, 10.29, 9.75], "Ge36": [7.47, 8.64, 0.69], "O37": [3.17, 10.3, 4.17], "O39": [3.09, 5.2, 2.7], "O41": [9.02, 6.6, 8.45], "O44": [11.36, 3.41, 0.34], "O47": [8.24, 7.56, 11.08], "O48": [8.18, 8.86, 5.05], "O49": [11.65, 1.38, 2.35], "O50": [7.2, 4.5, 8.51], "O51": [7.66, 4.53, 5.75], "O52": [5.01, 4.47, 6.59], "O56": [3.55, 6.62, 0.07], "O61": [2.82, 5.56, 7.84], "O62": [5.4, 0.29, 5.35], "O64": [5.27, 9.73, 9.42], "O68": [8.09, 8.65, 2.29], "O69": [6.15, 7.07, 5.24], "O71": [0.43, 10.04, 4.6], "O72": [5.8, 9.44, 6.67], "O73": [3.43, 6.24, 5.13], "O78": [9.91, 3.91, 7.97], "O85": [7.53, 10.28, 0.05], "O87": [0.0, 0.83, 6.92], "O88": [5.85, 9.76, 3.86], "O89": [8.99, 0.77, 2.46], "O92": [7.39, 1.5, 0.42], "O93": [7.95, 9.25, 8.82], "O95": [3.35, 8.38, 7.65], "O96": [9.06, 4.92, 10.64], "O98": [2.09, 10.78, 6.71], "O99": [1.11, 5.3, 9.83], "O103": [10.67, 10.39, 2.29], "O106": [8.9, 3.66, 1.72], "F108": [5.78, 7.22, 8.49]}}, {"charge": "−1", "unpaired_electrons": 0, "carriers": "some trapped elsewhere in the film", "lowest_of_the_charges_tried_at_fermi_levels": "above 3.87 eV", "formation_energy_in_hse06_ev": 4.47, "formation_energy_in_r2scan_ev": 3.44, "correction_included_in_hse06_ev": 0.32, "bonds_of_the_added_F": "Ge at 1.85 Å", "shortest_new_or_shortened_unbridged_contacts_between_the_films_cations": ["Ge5–Ge19 at 2.42 Å"], "trapped_pairs": [{"what": "a pair of electrons", "mainly_on": [{"atom": "Ge5", "share": 0.21, "from_the_added_atom_angstrom": 3.0, "bonds": "O at 1.76, O at 1.78, O at 1.78, Ge at 2.42 Å"}, {"atom": "Ge19", "share": 0.15, "from_the_added_atom_angstrom": 1.8, "bonds": "O at 1.78, O at 1.79, F at 1.85, O at 1.90, Ge at 2.42 Å"}, {"atom": "O95", "share": 0.14, "from_the_added_atom_angstrom": 3.7, "bonds": "Ge at 1.70, Ge at 1.90 Å"}, {"atom": "F108", "share": 0.11}]}], "unpaired_electrons_tried_in_either_method": [0, 2], "starts": {"HSE06": 1, "r²SCAN": 23}, "largest_force_ev_per_angstrom": 0.017, "relaxed_positions_of_atoms_that_moved_over_0.15_angstrom": {"Ge5": [4.19, 6.22, 6.99], "Ge19": [5.17, 8.29, 7.78], "O52": [5.02, 4.65, 6.89], "O55": [7.01, 0.01, 9.27], "O64": [5.28, 9.36, 9.2], "O72": [5.87, 9.42, 6.58], "O93": [8.18, 9.44, 8.76], "F108": [6.68, 7.35, 8.29]}}]}